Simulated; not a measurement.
{"formula": "As2S2.625O0.375", "space_group": "P2_1/c", "property": "random alloy", "of": {"alloy": "As2(S1-xOx)3", "x": 0.125}, "method": {"name": "r²SCAN+rVV10 on a special quasirandom cell of 120 atoms, at 0 K and without the entropy of mixing; the gap is HSE06's without spin–orbit coupling, self-consistent on one k-point, plus what a dense mesh adds in the end members, and with degenerate band edges averaged", "program": "The DFT code, and icet 4.0 for the arrangement", "known_error": "In our tests on 150 semiconductors to which it gave 1 to 4 eV, HSE06 missed the measured gap by 0.3 eV on average, and was up to about 1 eV too narrow in ionic ones."}, "notes": ["The distances are means over each shared site's 2 nearest atoms.", "O is spread evenly over 3 kinds of site, though real atoms may prefer one.", "The formation energy is relative to grey As, orthorhombic S₈ and O₂ molecules.", "Coordinates of k are in the reciprocal axes of the conventional cell."], "caution": "Some of these results are doubtful; see the notes after them.", "structure": {"cell": {"a": 4.641, "b": 10.251, "c": 11.427, "beta": 114.4}, "sites": [["As", "4e", -0.072, 0.3449, 0.1936], ["As", "4e", 0.2555, 0.1552, 0.0197], [{"S": 0.875, "O": 0.125}, "4e", 0.1876, 0.7876, 0.1441], [{"S": 0.875, "O": 0.125}, "4e", 0.0571, 0.1427, 0.1642], [{"S": 0.875, "O": 0.125}, "4e", 0.5635, 0.6438, 0.951]], "relaxed_in": "r²SCAN+rVV10", "starting_structure": "one between the relaxed As2S3 and As2O3, both begun in the structure of As2S3, which is a measured one from the Crystallography Open Database"}, "values": {"band_gap_eV": 2.92, "band_gap_with_spin_orbit_eV": 2.91, "gap_type": null, "bowing_at_this_x_eV": null, "end_members_gaps_in_this_structure_eV": {"As2S3": 2.72}, "mixing_energy_meV_per_atom": 40.4, "interaction_parameter_eV_per_shared_site": 0.616, "formation_energy_eV_per_atom": -0.271, "density_g_per_cm3": 3.22, "volume_Å3_per_atom": 24.75, "volume_above_vegards_law_percent": 9.5, "mean_nearest_neighbour_distances_Å": {"As–S": 2.27, "As–O": 1.81}}, "ground_state": {"method": "r²SCAN+rVV10", "program": "dft", "energy_above_hull_meV_per_atom": 42}, "notes_on_the_results": {"notes": ["The valence top has only 32% of its weight near k = (0.35, 0, −0.43), unlike an end member's, so the gap counts as neither direct nor indirect. It may be narrower in a larger cell.", "The bowing has no value, since the end members' structures differ too much. Taken as they stand, the gaps would give 3.01 eV.", "That figure is of the gap from near k = (0.35, 0, −0.43) to Γ, which is 2.96 eV in As2S3 and 5.25 in As2O3.", "In the form that it relaxes to, As2O3 has a gap of 4.84 eV.", "As2O3 keeps this space group, but differs much from As2S3 in its atoms' places or its cell's shape, and the mixing energy and Vegard's law are taken from that form.", "The structure is the supercell's average, in As2S3's symmetry, and the atoms lie up to 0.70 Å from its sites. A learned potential took the relaxation's first steps, and DFT finished it."]}, "run_times": {"this_property": ["r²SCAN+rVV10 single point, 2 runs (20 atoms, 20 k-points, spin-polarised): 8 to 9 s each on 16 vCPUs (AMD EPYC).", "r²SCAN+rVV10 relaxation, 4 runs (20 atoms): from 6 s (84 k-points, 2 steps) to 18 s (20 k-points, 10 steps) on 16 vCPUs (AMD EPYC), summing to 44 s.", "r²SCAN+rVV10 single point with band energies, 3 runs (20 atoms, 20 k-points): from 9 s (bands at 37 k-points) to 14 s (bands at 72 k-points) on 16 vCPUs (AMD EPYC), summing to 34 s.", "The learned potential PET-MAD, first guess at the structure, which DFT may not use (20 atoms): 17 s on 4 vCPUs (Intel Xeon).", "r²SCAN+rVV10 single point, 3 runs (20 atoms): from 8 s (48 k-points) to 12 s (40 k-points, spin-polarised) on 16 vCPUs (Intel Xeon), summing to 29 s.", "r²SCAN+rVV10 single point (20 atoms, 48 k-points): 28 s on 4 vCPUs (Intel Xeon).", "r²SCAN+rVV10 relaxation, 5 runs: from 9 s (20 atoms, 20 k-points, 6 steps) to 5.1 min (120 atoms, 2×2×2 k-mesh, 8 steps) on 16 vCPUs, summing to 6.0 min.", "r²SCAN+rVV10 single point with band energies, 4 runs: from 6 s (20 atoms, 45 k-points, bands at 20 k-points) to 84 s (120 atoms, 1 k-point, bands at 6 k-points) on 16 vCPUs (Intel Xeon), summing to 1.9 min.", "r²SCAN+rVV10 single point with band energies, 2 runs (20 atoms, 6 k-points, bands at 5 k-points): 14 s each on 4 vCPUs (Intel Xeon).", "The learned potential PET-MAD, relaxations of the shaken end members, with the choice of their supercell (120 atoms): 80 s on 4 vCPUs (Intel Xeon).", "HSE06 single point with band energies, 4 runs (20 atoms, bands at 5 k-points): from 25 s (20 k-points) to 56 s (6 k-points) on 16 vCPUs (Intel Xeon), summing to 2.4 min.", "icet and the learned potential PET-MAD, search for a special quasirandom structure, and its relaxation to start DFT from (120 atoms): 2.4 min on 4 vCPUs (Intel Xeon).", "r²SCAN+rVV10+SOC single point with band energies, 2 runs (20 atoms, 6 k-points, bands at 5 k-points): 11 to 15 s each on 16 vCPUs (Intel Xeon).", "HSE06 single point with unfolded bands (120 atoms, 1 k-point, bands at 5 k-points): 90 min on 32 vCPUs (Intel Xeon).", "Together these used 52 vCPU-hours.", "Its runs, timed or not, include those on its pure end members."]}}